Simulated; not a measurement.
{"formula": "Co3Ni3Rh2", "space_group": "Pmmn", "property": "orbital make-up of the electronic states", "method": {"name": "r²SCAN, with Löwdin's projections of the states", "program": "our DFT code", "known_error": "In our tests on 61 crystals, our DFT code and VASP agreed within 0.05 eV on a centre and 1 point on a share nine times in ten, but another choice of orbitals often changes a share by 10 to 60% of itself, and typically moves a centre by 0.1 eV, or by 0.3 for an early metal's d and 0.7 for a metal's p."}, "notes": ["Our DFT code projects the states on free atoms' orbitals, made orthogonal by Löwdin's method, and our own script averages over energy, so counts and shares are approximate.", "A shell's centre is the mean energy of the middle 80% of its filled states, over all its element's atoms, and its marks are the means around their 10% and 90% points. Its count includes its share of the bonds, so a formally empty shell has one too.", "Energies are from the Fermi level, and states are counted down to −12 eV. A shell may have gaps between its marks, so its centre is a mean and needn't be a level. Weight in a distant band can pull a mark far out, and the centre too.", "Densities of states are of both spins, and are converged to about 5%, except beside narrow peaks and in dips. Those at the Fermi level are averaged over about 0.1 eV, so beside a steep edge they take in its tail.", "The rest of the states lies in shells that aren't named, such as most elements' outer s, or in no orbital, as between the atoms. Most metals' empty p shells aren't projected on, so their neighbours' counts and shares take in part of that weight.", "The remaining notes are on the crystal's structure and ground state.", "r²SCAN puts the magnetic metals Cr, Fe and Co too low in energy beside many of their compounds, so one that has been made can seem unstable, most of all where that element is among its competing phases.", "r²SCAN can give a metal moments that are too large, or that the real one lacks, and can choose the wrong order."], "caution": "The crystal's structure or ground state is in some doubt; see the notes after the results.", "values": {"filled_shells": {"Co 3d": {"electrons_per_atom": 7.7, "centre_eV": -2.95, "lower_mark_eV": -5.1, "upper_mark_eV": -0.9}, "Ni 3d": {"electrons_per_atom": 8.8, "centre_eV": -2.33, "lower_mark_eV": -4.4, "upper_mark_eV": -0.8}, "Rh 4d": {"electrons_per_atom": 8.4, "centre_eV": -3.17, "lower_mark_eV": -5.4, "upper_mark_eV": -0.9}}, "states_at_the_fermi_level_per_eV_per_atom": 0.68, "mean_states_per_eV_per_atom_in_ranges_from_the_fermi_level": {"−1.5 to 0 eV": 1.48, "−0.3 to 0 eV": 0.71, "0 to 0.3 eV": 0.76, "0 to 1.5 eV": 0.98}, "shares_at_the_fermi_level_percent": {"Ni 3d": 39, "Co 3d": 35, "Rh 4d": 14, "the rest": 12}, "states_at_the_fermi_level_per_eV_per_atom_of_its_element": {"Co 3d": 0.63, "Ni 3d": 0.72, "Rh 4d": 0.38}}, "structure": {"origin_choice": 2, "cell": {"a": 4.101, "b": 10.219, "c": 4.424}, "sites": [["Co", "2a", 0.25, 0.25, 0.1716], ["Co", "4e", 0.25, 0.4993, 0.1607], ["Ni", "2b", 0.25, 0.75, 0.1554], ["Ni", "4e", 0.25, 0.1316, 0.6856], ["Rh", "4e", 0.25, 0.6192, 0.6562]], "relaxed_in": "r²SCAN", "starting_structure": "a calculated one from the Alexandria database"}, "ground_state": {"method": "r²SCAN", "program": "our DFT code", "energy_above_hull_meV_per_atom": 2, "magnetic_order": "ferromagnetic"}, "notes_on_the_results": {"notes": ["Within 1.5 eV of the Fermi level the density of states, per eV and atom and averaged over about 0.1 eV, is highest (2.45) at the lower end of that range. Within 1.5 eV of the Fermi level it is lowest (0.34) at the upper end of that range.", "The remaining notes are on the crystal's structure and ground state.", "The ground state leaves out spin–orbit coupling, which is strong on Rh, and can change or remove the moments, and with them the order and any gap."]}, "run_times": {"this_property": ["Our DFT code, r²SCAN single point with density of states (16 atoms, 288 k-points, 1,680-point k-mesh for the density of states, spin-polarised): 2.0 min on 16 vCPUs (AMD EPYC)."]}}